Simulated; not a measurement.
{"formula": "Fe2TiGe", "space_group": "Fm-3m", "property": "effective masses", "method": {"name": "r²SCAN without spin–orbit coupling or phonons, as the bare bands' conductivity masses, averaged over each edge's carriers at 300 K", "program": "The DFT code and BoltzTraP2 26.3.1", "known_error": "We have no test on the edges of a gap that may lie between d levels, whose masses depend strongly on the functional."}, "notes": ["The distance to the next band is the least at one k-point, among the states within 0.1 eV of the edge.", "The remaining notes are on the crystal's structure and ground state.", "r²SCAN puts the magnetic metals Cr, Fe and Co too low in energy beside many of their compounds, so one that has been made can seem unstable, most of all where that element is among its competing phases.", "In an intermetallic compound, boride, carbide or silicide of a transition metal, the gap in r²SCAN can be too wide as well as too narrow."], "caution": "Some of these results are doubtful; see the notes after them.", "structure": {"cell": {"a": 5.735}, "sites": [["Fe", "8c", 0.25, 0.25, 0.25], ["Ti", "4a", 0, 0, 0], ["Ge", "4b", 0.5, 0.5, 0.5]], "relaxed_in": "r²SCAN", "starting_structure": "a calculated one from the Open Quantum Materials Database"}, "values": {"electron_mass_mₑ": 2.1, "electron_density_of_states_mass_mₑ": 9.2, "effective_density_of_conduction_states_at_300_K_per_cm3": 7e+20, "conduction_bottom_at": "X", "distance_to_the_next_conduction_band_eV": 0.0, "hole_mass_mₑ": 0.5, "hole_density_of_states_mass_mₑ": 0.96, "effective_density_of_valence_states_at_300_K_per_cm3": 2.4e+19, "valence_top_at": "Γ", "distance_to_the_next_valence_band_eV": 0.0}, "ground_state": {"method": "r²SCAN", "program": "dft", "energy_above_hull_meV_per_atom": 95, "magnetic_order": "none"}, "notes_on_the_results": {"notes": ["Three bands meet at the valence top, to within 5 meV.", "The gap of these bands, 0.51 eV, is well under HSE06's with spin–orbit coupling, 1.75, but HSE06 can overstate the gaps of such compounds, so either may be the nearer."]}, "run_times": {"this_property": ["r²SCAN single point with band energies, 6 runs (4 atoms, 8×8×8 k-mesh): from 6 s (bands at 47 k-points) to 9 s (bands at 320 k-points) on 4 vCPUs (AMD EPYC), summing to 43 s.", "BoltzTraP2, band interpolation and Boltzmann transport (4 atoms, 6 bands, 472 irreducible k-points): 38 s on 4 vCPUs (Intel Xeon).", "Together these used 5.4 vCPU-minutes."]}}